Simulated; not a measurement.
{"formula": "NiCu2Zn5", "space_group": "I4/mmm", "property": "surface energy and work function", "of": {"face": "(1 1 4)", "termination": "NiCu2Zn5, with NiCu2Zn5 at 2.13 Å beneath it as cut"}, "method": {"name": "r²SCAN on a slab", "program": "dft", "known_error": "In our r²SCAN tests, work functions were 0.2 eV too low on average and up to 0.7 (37 faces of 16 crystals), and five elements' mean surface energies within 21% of measurement; compounds' are untested."}, "notes": ["The slab has no spin, so any moment that Ni would take up at the face is left out.", "The surface stress is rough: in our test on one face of a metal, it went from 0.8 to 1.9 N/m with the mesh and the thickness.", "The cut breaks 17.0 Cu–Zn (2.55 to 2.59 Å), 17.0 Zn–Zn (2.59 to 2.66 Å), 12.7 Ni–Zn (2.59 to 2.66 Å) and 4.2 Cu–Cu (2.66 Å) bonds per nm², for the two new faces together.", "The slab is bare and stoichiometric. A learned potential (PET-OMat) chose its cut and starting positions, from which r²SCAN relaxed it. A reconstruction may have been missed, and no other thickness was tried."], "values": {"surface_energy_J_per_m2": 1.18, "work_function_eV": 4.78, "tensile_surface_stress_averaged_over_directions_N_per_m": 3.2, "outer_atoms_move_out_from_slab_middle_A": {"Cu": -0.02, "Zn": 0.14, "Ni": -0.2}}, "structure": {"cell": {"a": 3.759, "c": 14.16}, "sites": [["Ni", "2a", 0, 0, 0], ["Cu", "4e", 0, 0, 0.2481], ["Zn", "2b", 0, 0, 0.5], ["Zn", "8g", 0, 0.5, 0.1263]], "relaxed_in": "r²SCAN", "starting_structure": "a calculated one from the Alexandria database", "slab": {"atoms": 40, "thickness_A": 10.6, "surface_cell": {"a": 5.32, "b": 9.24, "gamma": 73.3}}}, "ground_state": {"method": "r²SCAN", "program": "dft", "energy_above_hull_meV_per_atom": 28, "magnetic_order": "none"}, "run_times": {"this_property": ["The learned potential PET-OMat, first guess at the structure, which DFT may not use (8 atoms): 12 s on 4 vCPUs (AMD EPYC).", "The learned potential PET-OMat, screening and relaxations of candidate slabs, 3 runs (at most 112 atoms): from 34 s (1 face) to 3.0 min (14 faces) on 16 vCPUs (AMD EPYC), summing to 4.6 min.", "r²SCAN relaxation in a fixed cell, 5 runs (cell with vacuum): from 19 s (16 atoms, 100 k-points, 5 steps) to 2.5 min (24 atoms, 50 k-points, 4 steps) on 16 vCPUs (Intel Xeon), summing to 8.2 min.", "r²SCAN single point, 7 runs: from 50 s (24 atoms, 120 k-points, cell with vacuum) to 3.5 min (48 atoms, 64 k-points, cell with vacuum) on 16 vCPUs, summing to 11 min.", "r²SCAN single point, 3 runs: from 72 s (16 atoms, 225 k-points, cell with vacuum) to 1.7 min (8 atoms, 2,160 k-points) on 4 vCPUs (Intel Xeon), summing to 4.3 min.", "Together these used 6.7 vCPU-hours.", "These runs were for 5 cuts of its faces together."]}}